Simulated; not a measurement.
{"formula": "CrMnRu4", "space_group": "Amm2", "property": "orbital make-up of the electronic states", "method": {"name": "r²SCAN, with Löwdin's projections of the states", "program": "our DFT code", "known_error": "In our tests on 61 crystals, our DFT code and VASP agreed within 0.05 eV on a centre and 1 point on a share nine times in ten, but another choice of orbitals often changes a share by 10 to 60% of itself, and typically moves a centre by 0.1 eV, or by 0.3 for an early metal's d and 0.7 for a metal's p."}, "notes": ["Our DFT code projects the states on free atoms' orbitals, made orthogonal by Löwdin's method, and our own script averages over energy, so counts and shares are approximate.", "A shell's centre is the mean energy of the middle 80% of its filled states, over all its element's atoms, and its marks are the means around their 10% and 90% points. Its count includes its share of the bonds, so a formally empty shell has one too.", "Energies are from the Fermi level, and states are counted down to −12 eV, or −17 for Cr 3d. A shell may have gaps between its marks, so its centre is a mean and needn't be a level. Weight in a distant band can pull a mark far out, and the centre too.", "Densities of states are of both spins, and are converged to about 5%, except beside narrow peaks and in dips. Those at the Fermi level are averaged over about 0.1 eV, so beside a steep edge they take in its tail.", "The rest of the states lies in shells that aren't named, such as most elements' outer s, or in no orbital, as between the atoms. Most metals' empty p shells aren't projected on, so their neighbours' counts and shares take in part of that weight.", "The remaining notes are on the crystal's structure and ground state.", "r²SCAN puts the magnetic metals Cr, Fe and Co too low in energy beside many of their compounds, so one that has been made can seem unstable, most of all where that element is among its competing phases.", "r²SCAN can give a metal moments that are too large, or that the real one lacks, and can choose the wrong order."], "structure": {"cell": {"a": 4.255, "b": 2.72, "c": 13.856}, "sites": [["Cr", "2a", 0, 0, 0], ["Mn", "2b", 0.5, 0, 0.2169], ["Ru", "2a", 0, 0, 0.3311], ["Ru", "2a", 0, 0, 0.6693], ["Ru", "2b", 0.5, 0, 0.5491], ["Ru", "2b", 0.5, 0, 0.8876]], "relaxed_in": "r²SCAN", "starting_structure": "a calculated one from the Alexandria database"}, "values": {"filled_shells": {"Cr 3d": {"electrons_per_atom": 4.9, "centre_eV": -2.17, "lower_mark_eV": -4.7, "upper_mark_eV": -0.5}, "Mn 3d": {"electrons_per_atom": 5.6, "centre_eV": -2.97, "lower_mark_eV": -5.0, "upper_mark_eV": -1.0}, "Ru 4d": {"electrons_per_atom": 7.3, "centre_eV": -3.08, "lower_mark_eV": -5.3, "upper_mark_eV": -0.8}}, "states_at_the_fermi_level_per_eV_per_atom": 0.86, "mean_states_per_eV_per_atom_in_ranges_from_the_fermi_level": {"−1.5 to 0 eV": 1.07, "−0.3 to 0 eV": 0.94, "0 to 0.3 eV": 0.81, "0 to 1.5 eV": 1.01}, "shares_at_the_fermi_level_percent": {"Ru 4d": 65, "Cr 3d": 15, "Mn 3d": 11, "the rest": 9}, "states_at_the_fermi_level_per_eV_per_atom_of_its_element": {"Cr 3d": 0.79, "Mn 3d": 0.56, "Ru 4d": 0.83}}, "ground_state": {"method": "r²SCAN", "program": "our DFT code", "energy_above_hull_meV_per_atom": 90, "magnetic_order": "antiferromagnetic"}, "notes_on_the_results": {"notes": ["Within 1.5 eV of the Fermi level the density of states, per eV and atom and averaged over about 0.1 eV, is highest (1.39) at −1.40 eV. Within 1.5 eV of the Fermi level it is lowest (0.81) at +0.15 eV."]}, "run_times": {"this_property": ["Our DFT code, r²SCAN single point with density of states (12 atoms, 320 k-points, 2,250-point k-mesh for the density of states, spin-polarised): 4.5 min on 16 vCPUs (AMD EPYC)."]}}